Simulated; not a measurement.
{"step": "CH3CCH3* → CH3CCH2* + H*", "face": "NiSi(111)", "about": "Part of a network of reactions for the thermal atomic layer deposition of NiSi on itself. The slab was cut from the crystal at rev-vdW-DF2's lattice (a = 5.156, b = 3.364, c = 5.600 Å), and is 8.2 Å thick, with its lowest 57% of atoms held and Ni and Si outermost. In rev-vdW-DF2 it had the lowest surface energy, by only 1 to 3%, of 39 endings of 9 low-index faces that aren't polar, each in its smallest cell, at chemical potentials midway between those of the film's equilibria with its two neighbouring solids. In rev-vdW-DF2's tests of this slab with Cl, CO and an adatom, a finer k-mesh than the energies' moved an energy of adsorption by up to 0.01 eV (0.8%), a wider cell (where the site was the same) by 0.009 eV (0.7%), and more held layers by 0.03 eV (2.3%), where the percentages are of those energies' mean size.", "method": "Plane-wave PAW DFT in our DFT code. rev-vdW-DF2 made the structures and vibrations, from starts that learned potentials proposed, and r²SCAN+rVV10, optB88-vdW and RPBE are single points on those structures. optB88-vdW is close kin to rev-vdW-DF2, so their agreement shows little, and RPBE has no dispersion, so it binds large fragments too weakly. A star marks what is adsorbed. Each fragment is alone in its cell on a clean face, where a film that grows is crowded and rough. Energies are electronic, with no zero-point energy unless they say so. The slab is Ni42Si48, with its lowest 51 atoms held, in a cell of 1.16 nm² by 25 Å, with a dipole correction. Its k-mesh is 2×2 shifted for structures and 3×3 shifted for energies, which are extrapolated from a Gaussian smearing of 0.2 eV. Each energy had a search for lower electronic states. rev-vdW-DF2's also tested for a magnet, and the other methods have spin only where it found one. Wavenumbers are with the slab held still, so by the reduced mass the stretch of a bond to one of its atoms is too low, by up to about half where that atom is much the lighter. Reactants and products are each at their lowest found, and apart, from runs that aren't among those timed here. Atoms count as bonded within 1.22 times the sum of their covalent radii plus 0.1 Å, and hollows of different stacking aren't told apart.", "search": "The learned potential PET-MAD began 18 scans and 40 guesses with the bonds half made, and refined the lowest, which it also tried at 24 other places. Another learned potential climbed from 32 copies of the lowest tops. DFT tried 4 of the lowest paths, and a lower one may exist. Moves between sites and conformers are taken to be faster than the step. One calculator jumped between all these structures, which is the likely cause of any warning on its trajectory's energy.", "known_errors": ["Against 15 barriers of small molecules on Ru, Rh, Ir and NiAl, derived from measurements (three are those of functionals that match molecular beams, one of them RPBE), the mean absolute error was 0.41 eV (46% of the mean size) in rev-vdW-DF2, 0.50 (55%) in r²SCAN+rVV10, 0.35 (39%) in optB88-vdW and 0.16 (18%) in RPBE. On average rev-vdW-DF2 put the 7 from the gas 0.56 eV (77%) too low, the 5 splittings on the surface 0.29 eV (31%) too low and the 3 recombinations 0.28 eV (22%) too high. In rev-vdW-DF2, 29 differences between them of over 0.2 eV (0.87 on average) were 58% off, and 86% had the right sign. So rev-vdW-DF2 missed our pass mark (0.2 eV and 25%, with differences under 50% off and 85% right in sign). RPBE met it. Trends between faces are barely tested. No measured case had a halogen, a precursor or a large ligand, or was on Mo or a silicide.", "A random 162 steps were searched again on PET-MAD alone, about three times as hard and from another seed. In rev-vdW-DF2 its top was over 0.1 eV lower (about 14% of a typical barrier) in 24, and that much higher in 11. Only 10 of the lower ones were converged saddles that lead to the products, and those were at most 0.5 eV lower.", "As a test of the program alone, VASP made r²SCAN+rVV10 single points on the same structures for 1099 steps of smaller fragments without spin. Its barriers differed from our DFT code's by a mean 0.004 eV (0.6% of their mean size), and by at most 0.03."], "outcome": "The top is a saddle that was converged on DFT's forces, with a negative curvature along its mode. DFT relaxations from its two sides gave the structures before and after it. Those could stop at 0.05 eV/Å, so either may be a shelf and no true minimum.", "top_above_the_reactants_eV": {"rev-vdW-DF2": 0.94, "r²SCAN+rVV10": 1.0, "optB88-vdW": 0.91, "RPBE": 0.81, "range": "0.19 eV, 21% of their mean size (0.09 eV without RPBE)"}, "reaction_energy_eV": {"rev-vdW-DF2": -0.97, "r²SCAN+rVV10": -1.13, "optB88-vdW": -0.98, "RPBE": -0.97, "range": "0.16 eV, 16% of their mean size (0.16 eV without RPBE)", "signs": "agree"}, "rates": {"about": "By transition-state theory, at kT/h over the highest in free energy of the top and the two sides, with no tunnelling, diffusion or count of equivalent paths. Where two fragments meet, a constant is per site, and is to be multiplied by both coverages. The adsorbate's atoms vibrate harmonically on a rigid slab, with imaginary modes and those under 50 cm⁻¹ raised to that, which understates the entropy of what is loosely bound.", "°C": [200, 300, 400], "forward": {"rev-vdW-DF2_zero_point_change_to_the_top_eV": -0.17, "rev-vdW-DF2_prefactor_over_the_top_at_300_°C_per_s": "2.4e+13", "log10_rate_constant_per_s": {"rev-vdW-DF2": [5.1, 6.6, 7.7], "r²SCAN+rVV10": [4.5, 6.1, 7.2], "optB88-vdW": [5.4, 6.8, 7.9], "RPBE": [6.4, 7.7, 8.6], "range": [1.9, 1.6, 1.4], "range_without_RPBE": [0.9, 0.7, 0.7]}}, "backward": {"rev-vdW-DF2_zero_point_change_to_the_top_eV": -0.08, "rev-vdW-DF2_prefactor_over_the_top_at_300_°C_per_s": "7.7e+13", "log10_rate_constant_per_s": {"rev-vdW-DF2": [-5.8, -2.2, 0.2], "r²SCAN+rVV10": [-8.1, -4.2, -1.4], "optB88-vdW": [-5.5, -2.0, 0.4], "RPBE": [-4.3, -1.1, 1.2], "range": [3.8, 3.1, 2.6], "range_without_RPBE": [2.6, 2.2, 1.8]}}}, "in_rev-vdW-DF2": {"apart": {"CH3CCH3*": "C to 2 Si", "CH3CCH2*": "C to 1 Si; C to 2 Si", "H*": "H to 1 Si"}, "along_the_path": {"before": {"eV_against_the_top_on_the_structures_mesh": -0.73, "parting_C1–H4_Å": 1.1, "bonded": "C to 1 Ni and 1 Si"}, "top": {"eV_against_the_top_on_the_structures_mesh": 0.0, "parting_C1–H4_Å": 1.52, "bonded": "H to 1 Si; C to 1 Si"}, "after": {"eV_against_the_top_on_the_structures_mesh": -0.43, "parting_C1–H4_Å": 2.73, "bonded": "H to 1 Si; C to 1 Si"}}, "at_the_top": {"bonds_to_the_slab_Å": {"H4–Si(s)": [1.68], "C5–Si(s)": [1.86]}, "own_bonds_Å": {"C1–H2": 1.1, "C1–H3": 1.1, "C1–C5": 1.39, "C5–C6": 1.51, "C6–H7": 1.1, "C6–H8": 1.1, "C6–H9": 1.1}, "bader_charge_e": -0.92, "bader_charges_e": {"C1": -0.07, "H2": 0.04, "H3": 0.03, "H4": -0.27, "C5": -0.71, "C6": 0.03, "H7": 0.01, "H8": 0.01, "H9": 0.0}, "work_function_eV": {"clean": 4.92, "with_it": 4.51}, "largest_move_of_a_slab_atom_Å": 0.16, "wavenumbers_cm-1": "865i 79 95 102 208 253 317 405 521 653 816 900 973 980 1044 1152 1183 1344 1353 1421 1424 1484 2911 2957 2964 2998 3036", "structure_Å": "C1 0.00 0.00 2.20; H2 -0.41 0.88 1.69; H3 -0.39 -0.17 3.21; H4 -0.96 -0.82 1.35; C5 1.26 -0.46 1.86; C6 2.06 -1.30 2.82; H7 1.60 -2.30 2.95; H8 2.09 -0.83 3.82; H9 3.09 -1.46 2.48; Si(s) -1.60 -1.24 -0.14; Si(s) 1.70 -0.33 0.06"}}, "run_times": ["a search for a fragment's poses with the learned potential PET-MAD (99 atoms): 452 s on 16 vCPUs (Intel Xeon).", "a search for a step's saddles with the learned potential PET-MAD (99 atoms): 1,750 s on 16 vCPUs (Intel Xeon).", "rev-vdW-DF2 search for a saddle and its ends in our DFT code, with the learned potential PET-MAD choosing the steps, 2 runs (99 atoms): 648 to 730 s each on 16 vCPUs (AMD EPYC).", "rev-vdW-DF2 relaxation of a slab in our DFT code (90 atoms): 40 s on 16 vCPUs (AMD EPYC).", "rev-vdW-DF2 single point on a slab in our DFT code, with a search for lower electronic states, 3 runs (90 to 99 atoms): 27 to 307 s each on 16 vCPUs (AMD EPYC).", "r²SCAN+rVV10 single point on a slab in our DFT code, with a search for lower electronic states, 2 runs (90 to 99 atoms): 126 to 184 s each on 16 vCPUs (AMD EPYC).", "optB88-vdW single point on a slab in our DFT code, with a search for lower electronic states, 2 runs (90 to 99 atoms): 44 to 65 s each on 16 vCPUs (AMD EPYC).", "RPBE single point on a slab in our DFT code, with a search for lower electronic states, 2 runs (90 to 99 atoms): 29 to 47 s each on 16 vCPUs (AMD EPYC).", "searches for saddles and their ends with a learned potential, and not DFT (99 atoms): 22 s on one shared H100.", "rev-vdW-DF2 force constants of an adsorbate by finite differences in our DFT code, 2 runs (99 atoms): 373 to 458 s each on 16 vCPUs (AMD EPYC)."]}